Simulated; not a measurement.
{"formula": "Sr2CaUO6", "space_group": "P2_1/c", "property": "band gap", "method": {"name": "HSE06, without phonons or spin–orbit coupling, but for the values that name the coupling", "program": "dft", "known_error": "In our three tests on gaps that end in an empty f level, HSE06 without spin–orbit coupling lay 0 to 1.1 eV above the measured optical gap."}, "notes": ["The change that spin–orbit coupling makes to the gap is from HSE06 made self-consistent with it.", "Coordinates of k are in the reciprocal axes of the conventional cell."], "values": {"band_gap_eV": 4.14, "gap_type": "indirect", "valence_top_at": "Γ", "conduction_bottom_at": "zone-boundary point k = (0.5, 0, 0)", "least_direct_gap_eV": 4.17, "least_direct_gap_at": "Γ", "band_gap_with_spin_orbit_eV": 3.83, "gap_type_with_spin_orbit": "indirect, but nearly direct", "least_direct_gap_with_spin_orbit_eV": 3.85}, "structure": {"cell": {"a": 5.929, "b": 6.087, "c": 10.301, "beta": 124.89}, "sites": [["Sr", "4e", 0.2343, 0.0482, 0.7475], ["Ca", "2a", 0, 0, 0], ["U", "2d", 0.5, 0, 0.5], ["O", "4e", 0.1678, 0.1888, 0.4509], ["O", "4e", 0.2523, 0.72, 0.4393], ["O", "4e", 0.3688, 0.0425, 0.2655]], "relaxed_in": "r²SCAN", "starting_structure": "a calculated one from the Materials Project"}, "ground_state": {"method": "r²SCAN", "program": "dft", "energy_above_hull_meV_per_atom": 0, "band_gap_eV": 2.47, "band_gap_with_spin_orbit_eV": 2.17, "magnetic_order": "none"}, "run_times": {"this_property": ["HSE06 single point with band energies, 2 runs (20 atoms): 60 s (18 k-points, bands at 2 k-points) and 3.6 min (36 k-points, bands at 7 k-points) on 16 vCPUs (AMD EPYC).", "HSE06+SOC single point with band energies (20 atoms, 18 k-points, bands at 2 k-points): 5.6 min on 32 vCPUs (AMD EPYC).", "Together these used 4.2 vCPU-hours."]}}